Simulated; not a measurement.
{"property": "core-level binding energies and their shifts (XPS)", "surface": "amorphous Si₂N₂O with 1.7 NH₂, 3.4 OH and 3.4 NH per nm²", "species": "Hf(NMe2)4 (tetrakis(dimethylamido)hafnium), adsorbed whole. Its Hf is bonded to 2 N of the surface; 1 of its N is bonded to 1 Si of the surface. It accepts 1 hydrogen bond.", "structure_from": "r²SCAN+rVV10 in our DFT code relaxed it, after a search with a learned potential. It's the lowest structure found in which the adsorbate stays whole, and its reactions, which may lead lower, weren't searched for. In that functional it lies at -1.55 eV from the clean slab and the free adsorbate.", "series": ["Core levels after adsorption of compounds of Hf on amorphous Si₂N₂O with 1.7 NH₂, 3.4 OH and 3.4 NH per nm², changing the ligands"], "slab": "The slab was cut from a glass that learned NEP potentials quenched from the melt, and that r²SCAN+rVV10 relaxed to zero stress. Its lower part is held, and the cut bonds there are capped with H. The learned PET-MAD-S 1.6 annealed both the glass and the slab's top, and r²SCAN+rVV10 then chose among several forms. Here its cell has 42 N, 18 O, 35 Si, 48 H, Hf and 8 C in all, on 1.18 nm², which makes 0.85 of the added species per nm². This is one patch of 1.2 nm² of one glass, whose sites differ from each other and from other patches'. Its top has tetrahedra that share an edge, which may be unusually reactive. The clean face is metastable, as a rearranged form of a slab of 115 atoms lies about 2.6 eV lower in r²SCAN+rVV10.", "definition": "A binding energy is the energy that takes one electron out of that atom's core shell, with the other electrons relaxed and the nuclei held, as in the main line of an X-ray photoelectron spectrum (XPS). It counts from the clean face's vacuum level, with the substrate's own lines held where they are on the clean face, as spectra are aligned in practice. A measured spectrum counts from the sample's Fermi level, and so lies several eV lower, so it's the distances between the lines here, the substrate's included, that compare with one. A shift is this line less the other, so that a positive one is a higher binding energy. Its initial-state part is the change in the depth of the shell's Kohn–Sham level without a hole, and its final-state part is the rest, which is negative where the hole is better screened. Satellites, multiplets and vibrations are left out.", "method": "Plane-wave PAW DFT in VASP 6.6.1, in r²SCAN, HSE06 and PBEsol, all on that one structure, with a cutoff of 450 eV, real-space projectors, Gaussian smearing of 0.05 eV, the Γ point, and the Coulomb kernel cut off across the vacuum. The PAW files are N_GW, O, Si_GW, H, Hf_sv_GW and C. Each energy is the difference of two self-consistent total energies, with and without the hole (ΔSCF). The hole is spherical and has no spin, and the rest of the core is frozen. The runs have no spin. The electron leaves the slab. Our own classical correction turns the thin slab, with a hole in every cell, into a thick solid with one hole. It treats the hole as a charge in a layered dielectric (after Komsa and Pasquarello, Phys. Rev. Lett. 110, 095505, 2013), whose permittivity is the slab's own answer to a field in r²SCAN. With a hole the bands' fillings are held, with few or no empty bands, so VASP's warnings of too few bands and of their order are expected. The energy is minimised until a step gains under 3 meV, or for at most 16 steps (twice, if those still gain over 30), in PBEsol from the ground state's orbitals, and then in each other functional from the last one's. That aims at the state which grows out of the ground state, though where the hole pulls an empty level down, electrons can drift into it. Charges are Bader's, from critic2, and count the hole's own. They're only a rough guide to a shift, since a hole makes its atom's basin swell, and the border between two atoms of one element moves easily. So a species' gain of Bader electrons overstates what the hole draws from the slab, most of all where its atom is bonded to the surface. A bond here is a distance within about 0.4 Å of the sum of two covalent radii.", "scale": "The calculation gives only differences, so each functional is made to match one measured line of each element, which no shift depends on: Hf 4f7/2 at 14.2 eV from the Fermi level in hafnium (as given by the X-Ray Data Booklet), with HSE06 made to match r²SCAN on HfCl4 gas instead; N 1s at 405.52 eV in NH3 gas (as given by Jana and Herbert, 2023); C 1s at 290.84 eV in CH4 gas (as given by Wang and Chong, 2025); Si 2p3/2 at 107.1 eV in SiH4 gas (our estimate from the 107.3 eV that Ozaki et al., 2016 give for Si 2p, which we take for the doublet's centre); O 1s at 539.9 eV in H2O gas (as given by Ozaki et al., 2016). ", "known_errors": "Our lab check was on OH, water and small molecules on oxides, half of them on TiO₂. r²SCAN missed 14 measured shifts between two lines of one element in one sample by 0.30 eV on average, or 11% of their mean size (HSE06 by 0.31 eV and PBEsol by 0.29 eV), and by 1.1 at most, and had the right sign in 14 of the 14 of 0.2 eV or more. It missed 4 distances between lines of unlike elements by 0.34 eV on average, or 0.16% (HSE06 by 0.26 eV and PBEsol by 0.53 eV), and by 0.5 at most. That met our own marks. It had no case like this one, with such a species on this sort of substrate, so these values' errors may be larger. A transition metal's own line in a compound is less sure: r²SCAN missed 6 measured shifts of Ti, Cr, Fe and Co between gases by 0.45 eV on average, or 18% (HSE06 by 0.30 eV). The scale of Hf is set in a metallic crystal, and carries over to other materials less well. On such scales r²SCAN's binding energies of gases were off from measurements by -0.1 to +0.1 eV for Sn, -1.2 to -0.3 eV for Ti, -1.1 to -0.3 eV for Cr, +0.3 to +0.4 eV for Fe and +0.2 to +0.9 eV for Co (at most 0.3%), and no other element was tested. A distance between such a line and another element's has that error too, and shifts between like compounds should be surer. On the molecules by which we chose the PAW files, r²SCAN's shifts differed on average from those of all-electron PySCF, whose whole core relaxes, by 0.04 eV for Hf (2%; 3 molecules; 0.25 eV in the final-state part alone), 0.04 eV for N (1%; 8 molecules; 0.02 eV in the final-state part alone), 0.05 eV for C (1%; 10 molecules; 0.03 eV in the final-state part alone), 0.18 eV for Si (7%; 6 molecules; 0.11 eV in the final-state part alone) and 0.03 eV for O (2%; 8 molecules; 0.05 eV in the final-state part alone). In tests on a few insulators and semiconductors, a line moved by 0.03 eV on average and 0.16 at most with the holes twice as far apart, at the same coverage (21 holes, in PBEsol); by 0.03 eV on average and 0.10 at most with a thicker slab (9 holes, in PBEsol); by 0.01 eV on average and 0.08 at most with a finer k-mesh (15 holes, in PBEsol); by 0.03 eV on average and 0.13 at most with a cutoff of 600 eV and exact projectors (9 holes, in r²SCAN). Between our thin slabs of one compound, the distance of the substrate's own lines from each other varies by up to about 0.4 eV (0.7 in SrTiO₃). No shift of a surface species from a free molecule was checked against measurements, and such a one also has the error of the face's vacuum level. The lines are for this coverage, and include the field of the species in the other cells. In three PBEsol tests outside metals, a quarter of the coverage moved a line by 0.14 to 0.37 eV, or 14 to 27% of the species' change to the vacuum level. A line also depends on its structure: bonds 0.02 Å shorter moved one molecule's Hf 4f by 0.22 eV.", "doubts_on_the_structure": ["It counts as whole, but has 1 Hf–N bond stretched by over 18%, and so has gone part of the way to a reaction."], "substrate": {"about": "Its own lines are of a hole on one atom near the clean slab's middle, which is only 5 Å under its outermost atoms, moved by their initial-state shifts to the mean of that element's atoms there.", "binding_energy_eV": {"Si 2p3/2": {"r²SCAN": 106.66, "HSE06": 106.7, "PBEsol": 106.46}, "N 1s": {"r²SCAN": 402.2, "HSE06": 402.26, "PBEsol": 402.29}, "O 1s": {"r²SCAN": 536.35, "HSE06": 536.32, "PBEsol": 536.35}}, "standard_deviation_of_those_atoms'_levels_in_r²SCAN_eV": {"Si": 0.25, "N": 0.28, "O": 0.31}, "electronic_permittivity_in_the_slab's_middle_in_r²SCAN": 3.4, "change_of_the_vacuum_level_from_the_clean_face's_in_r²SCAN_eV": -0.34}, "lines": [{"line": "Hf 4f7/2", "atom": "Hf1", "which_is": "Hf in Hf(NMe2)4, bonded to 4 N, and to 2 N of the surface", "atoms_like_it_with_itself": 1, "bond_lengths_ang": {"N": [2.04, 2.07, 2.13, 2.45], "surface N": [2.29, 2.46]}, "height_over_the_clean_face's_outermost_heavy_atom_ang": 1.1, "binding_energy_eV": {"r²SCAN": 20.54, "HSE06": 20.54, "PBEsol": 20.17}, "shifts": [{"from": "free Hf(NMe2)4's Hf bonded to 4 N", "eV": {"r²SCAN": 0.34, "HSE06": 0.35, "PBEsol": 0.25}, "initial-state_part_in_r²SCAN_eV": 1.16, "final-state_part_in_r²SCAN_eV": -0.82}], "in_r²SCAN": {"bader_charge_without_and_with_the_hole_e": [2.44, 2.43], "species'_gain_of_bader_electrons_with_the_hole": 0.24, "correction_for_the_hole's_images_already_included_eV": 3.09}}, {"line": "N 1s", "atom": "N2", "which_is": "N in Hf(NMe2)4, bonded to 2 C and Hf, and to Si of the surface", "atoms_like_it_with_itself": 1, "bond_lengths_ang": {"C": [1.48, 1.49], "Hf": [2.45], "surface Si": [1.85]}, "height_over_the_clean_face's_outermost_heavy_atom_ang": -0.2, "binding_energy_eV": {"r²SCAN": 403.47, "HSE06": 403.55, "PBEsol": 403.55}, "shifts": [{"from": "the substrate's own line", "eV": {"r²SCAN": 1.27, "HSE06": 1.28, "PBEsol": 1.26}, "initial-state_part_in_r²SCAN_eV": 1.28, "final-state_part_in_r²SCAN_eV": -0.01}, {"from": "free Hf(NMe2)4's N bonded to 2 C and Hf", "eV": {"r²SCAN": 0.51, "HSE06": 0.55, "PBEsol": 0.43}, "initial-state_part_in_r²SCAN_eV": 1.41, "final-state_part_in_r²SCAN_eV": -0.9}], "in_r²SCAN": {"bader_charge_without_and_with_the_hole_e": [-1.46, -1.3], "species'_gain_of_bader_electrons_with_the_hole": 0.18, "correction_for_the_hole's_images_already_included_eV": 2.91}}, {"line": "C 1s", "atom": "C3", "which_is": "C in Hf(NMe2)4, bonded to 3 H and N", "atoms_like_it_with_itself": 8, "bond_lengths_ang": {"H": [1.09, 1.09, 1.09], "N": [1.49]}, "height_over_the_clean_face's_outermost_heavy_atom_ang": 0.3, "binding_energy_eV": {"r²SCAN": 290.12, "HSE06": 290.15, "PBEsol": 290.02}, "shifts": [{"from": "free Hf(NMe2)4's C bonded to 3 H and N (the mean of 8 such atoms, at 290.92 eV in r²SCAN, which lie from 290.85 to 290.98)", "eV": {"r²SCAN": -0.8, "HSE06": -0.79, "PBEsol": -0.87}, "initial-state_part_in_r²SCAN_eV": 0.28, "final-state_part_in_r²SCAN_eV": -1.08}], "in_r²SCAN": {"bader_charge_without_and_with_the_hole_e": [0.24, -0.83], "species'_gain_of_bader_electrons_with_the_hole": 0.12, "range_of_the_like_atoms'_initial-state_shifts_from_this_one_eV": [-0.21, 0.25], "correction_for_the_hole's_images_already_included_eV": 2.94}}, {"line": "N 1s", "atom": "N4", "which_is": "N in Hf(NMe2)4, bonded to 2 C and Hf", "atoms_like_it_with_itself": 3, "bond_lengths_ang": {"C": [1.44, 1.45], "Hf": [2.07]}, "height_over_the_clean_face's_outermost_heavy_atom_ang": 2.6, "binding_energy_eV": {"r²SCAN": 402.63, "HSE06": 402.64, "PBEsol": 402.79}, "shifts": [{"from": "the substrate's own line", "eV": {"r²SCAN": 0.43, "HSE06": 0.38, "PBEsol": 0.49}, "initial-state_part_in_r²SCAN_eV": 0.28, "final-state_part_in_r²SCAN_eV": 0.15}, {"from": "free Hf(NMe2)4's N bonded to 2 C and Hf", "eV": {"r²SCAN": -0.33, "HSE06": -0.36, "PBEsol": -0.34}, "initial-state_part_in_r²SCAN_eV": 0.4, "final-state_part_in_r²SCAN_eV": -0.73}], "in_r²SCAN": {"bader_charge_without_and_with_the_hole_e": [-1.29, -1.2], "species'_gain_of_bader_electrons_with_the_hole": 0.16, "range_of_the_like_atoms'_initial-state_shifts_from_this_one_eV": [-0.13, 0.25], "correction_for_the_hole's_images_already_included_eV": 3.19}}, {"line": "Si 2p3/2", "atom": "Si5", "which_is": "surface Si bonded to O and 3 N, and to N of the species", "atoms_like_it_with_itself": 1, "bond_lengths_ang": {"O": [1.67], "N": [1.82, 1.88, 1.99], "species N": [1.85]}, "height_over_the_clean_face's_outermost_heavy_atom_ang": -1.9, "binding_energy_eV": {"r²SCAN": 106.89, "HSE06": 106.97, "PBEsol": 106.65}, "shifts": [{"from": "the substrate's own line", "eV": {"r²SCAN": 0.23, "HSE06": 0.27, "PBEsol": 0.19}, "initial-state_part_in_r²SCAN_eV": 0.56, "final-state_part_in_r²SCAN_eV": -0.33}], "in_r²SCAN": {"bader_charge_without_and_with_the_hole_e": [3.08, 2.89], "correction_for_the_hole's_images_already_included_eV": 2.79}}, {"line": "N 1s", "atom": "N6", "which_is": "surface N bonded to 2 H and Si, and to Hf of the species", "atoms_like_it_with_itself": 1, "bond_lengths_ang": {"H": [1.02, 1.02], "Si": [1.88], "species Hf": [2.29]}, "hydrogen_bonds": ["donated to O, 2.24 Å from the H", "donated to N, 2.11 Å from the H"], "height_over_the_clean_face's_outermost_heavy_atom_ang": -1.1, "binding_energy_eV": {"r²SCAN": 402.98, "HSE06": 403.06, "PBEsol": 402.93}, "shifts": [{"from": "the substrate's own line", "eV": {"r²SCAN": 0.78, "HSE06": 0.8, "PBEsol": 0.64}, "initial-state_part_in_r²SCAN_eV": 0.45, "final-state_part_in_r²SCAN_eV": 0.33}], "in_r²SCAN": {"bader_charge_without_and_with_the_hole_e": [-1.57, -1.44], "correction_for_the_hole's_images_already_included_eV": 2.86}}, {"line": "N 1s", "atom": "N7", "which_is": "surface N bonded to 2 H and Si, and to Hf of the species", "atoms_like_it_with_itself": 1, "bond_lengths_ang": {"H": [1.02, 1.02], "Si": [1.76], "species Hf": [2.46]}, "height_over_the_clean_face's_outermost_heavy_atom_ang": 0.0, "binding_energy_eV": {"r²SCAN": 404.49, "HSE06": 404.53, "PBEsol": 404.39}, "shifts": [{"from": "the substrate's own line", "eV": {"r²SCAN": 2.29, "HSE06": 2.27, "PBEsol": 2.1}, "initial-state_part_in_r²SCAN_eV": 1.59, "final-state_part_in_r²SCAN_eV": 0.7}], "in_r²SCAN": {"bader_charge_without_and_with_the_hole_e": [-1.63, -1.44], "correction_for_the_hole's_images_already_included_eV": 2.93}}], "agreement_of_the_functionals": {"shifts_whose_sign_they_agree_on": 9, "shifts_whose_sign_they_disagree_on": 0, "their_mean_span": "0.10 eV, or 13% of the shifts' mean size"}, "clean_face's_top_atoms'_binding_energies_in_r²SCAN_eV": ["N bonded to H and 2 Si, 1.9 Å deep: 402.54", "N bonded to H and 2 Si, 1.5 Å deep: 403.23", "Si bonded to O and 3 N, 3.4 Å deep: 106.54", "Si bonded to O and 3 N, 2.1 Å deep: 107.15", "N bonded to 2 H and Si, 0.0 Å deep: 403.89", "Si bonded to 4 N, 2.6 Å deep: 106.60", "Si bonded to 4 N, 3.4 Å deep: 106.84", "Si bonded to 3 O and N, 1.8 Å deep: 107.29", "N bonded to 3 Si, 2.8 Å deep: 402.23"], "structure": {"about": "In Å, with z along the outward normal. The atoms with lines are numbered, and the rest of the species and the slab's nearest atoms follow.", "cell_ang": [[10.922, 0.0, 0.0], [0.068, 10.791, 0.0], [0.0, 0.0, 26.0]], "atoms": ["Hf1 0.00 0.00 0.00", "N2 -0.67 2.01 -1.24", "C3 0.36 2.98 -0.75", "N4 -1.30 0.41 1.56", "Si5 -0.31 1.51 -2.98", "N6 0.79 0.23 -2.14", "N7 -1.99 -0.91 -1.12", "C 1.81 1.52 2.04", "N 1.72 0.68 0.86", "C 3.05 0.45 0.33", "H 2.47 1.07 2.80", "H 2.24 2.51 1.80", "H 0.83 1.67 2.49", "H 3.51 1.39 -0.03", "H 3.05 -0.27 -0.48", "H 3.73 0.05 1.11", "C -1.73 1.60 2.25", "C -1.98 -0.75 2.12", "H -1.51 1.54 3.32", "H -1.23 2.49 1.86", "H -2.82 1.77 2.16", "H -1.62 -1.68 1.66", "H -3.07 -0.70 1.98", "H -1.79 -0.84 3.20", "C -2.03 2.54 -1.01", "H 0.26 3.12 0.34", "H 0.24 3.95 -1.23", "H 1.36 2.61 -0.94", "H -2.72 2.11 -1.73", "H -2.37 2.29 -0.01", "H -2.06 3.63 -1.11", "C 1.23 -2.46 1.41", "N 0.52 -2.06 0.20", "C -0.20 -3.21 -0.31", "H 1.80 -1.62 1.82", "H 0.53 -2.80 2.19", "H 1.92 -3.29 1.20", "H -0.60 -3.01 -1.31", "H 0.46 -4.08 -0.39", "H -1.04 -3.52 0.34", "H 0.96 -0.55 -2.76", "H 1.71 0.64 -2.01", "H -2.64 -0.22 -0.74", "H -2.22 -1.79 -0.68", "H 1.69 -2.20 -0.89", "O -1.49 0.41 -3.40", "Si -2.18 -0.95 -2.88", "N 0.89 1.80 -4.31", "H -0.42 6.23 -2.47", "N -1.21 3.10 -3.76", "O -0.82 5.38 -2.23", "O -1.56 -2.35 -3.44", "H 3.37 0.18 -2.85", "O 2.52 -2.48 -1.43", "H -3.88 4.06 -2.81", "Si -0.13 3.02 -5.03", "Si -1.69 4.73 -3.47", "O -5.19 0.78 -1.50", "N -3.36 4.83 -3.22", "N -3.82 -0.96 -3.31", "N 3.49 1.16 -3.03", "H -4.76 -0.03 -1.83", "H -5.88 3.55 -1.40", "O 2.78 -1.26 -3.86"]}, "run_times": ["the ground state of a slab in VASP, in PBEsol and then r²SCAN and then HSE06, with its answer to a field (152 atoms): 971 s on 16 vCPUs (Intel Xeon).", "a core hole of a slab in VASP, in PBEsol and then r²SCAN and then HSE06, 7 runs (152 atoms): 570 to 977 s each on 16 vCPUs (AMD EPYC, Intel Xeon)."]}